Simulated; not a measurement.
{"formula": "ZrP2Se6", "space_group": "R3", "property": "infrared spectrum", "method": {"name": "r²SCAN+rVV10, from the harmonic vibrations at Γ and the Born charges, with the response to a field in r²SCAN", "program": "dft", "known_error": "In our tests of r²SCAN on 200 measured infrared and Raman lines of 41 crystals, half of the frequencies were within 1.6% and nine in ten within 7%, soft ones worst, but no intensity was compared with a measurement."}, "notes": ["By symmetry, the optical modes are 8A + 8E, seen in both Raman and infrared spectra.", "Only a few kinds of bond are examined in naming a mode's motion, so it may also stretch others.", "The lines are at their harmonic, transverse frequencies. Stability away from Γ wasn't calculated. Intensities are areas, averaged over directions and for a mole of the formula as it's written. A relative one has the largest as 100. Brackets give the direction of the field that is absorbed. Only the main shares of the kinetic energy are given.", "The remaining notes are on the crystal's structure and ground state.", "The gap in r²SCAN+rVV10 is typically 20 to 30% too narrow, by our tests."], "caution": "Some of these results are doubtful; see the notes after them.", "values": {"infrared_active_lines": 16, "strongest_line_cm-1": 435, "its_intensity_km_per_mol": 1123, "total_intensity_km_per_mol": 2728, "highest_polar_longitudinal_frequency_cm-1": 498, "lines": [{"frequency_cm-1": 62, "symmetry": "A (∥ c)", "relative_intensity": 0, "raman_active": true, "kinetic_energy": "Se 90%", "motion": "turns P₂Se₆ groups"}, {"frequency_cm-1": 65, "symmetry": "E (⊥ c)", "relative_intensity": 0, "raman_active": true, "kinetic_energy": "Se 97%"}, {"frequency_cm-1": 76, "symmetry": "A (∥ c)", "relative_intensity": 0, "raman_active": true, "kinetic_energy": "Se 100%", "motion": "bends P₂Se₆ groups"}, {"frequency_cm-1": 98, "symmetry": "E (⊥ c)", "relative_intensity": 4, "raman_active": true, "kinetic_energy": "Se 88%", "motion": "bends P₂Se₆ groups"}, {"frequency_cm-1": 118, "symmetry": "E (⊥ c)", "relative_intensity": 4, "raman_active": true, "kinetic_energy": "Se 84%", "motion": "bends P₂Se₆ groups"}, {"frequency_cm-1": 136, "symmetry": "A (∥ c)", "relative_intensity": 0, "raman_active": true, "kinetic_energy": "Se 43%, P 32%, Zr 25%", "motion": "bends P₂Se₆ groups"}, {"frequency_cm-1": 144, "symmetry": "E (⊥ c)", "relative_intensity": 2, "raman_active": true, "kinetic_energy": "Se 80%", "motion": "bends P₂Se₆ groups"}, {"frequency_cm-1": 165, "symmetry": "E (⊥ c)", "relative_intensity": 0, "raman_active": true, "kinetic_energy": "Se 97%", "motion": "bends P₂Se₆ groups"}, {"frequency_cm-1": 169, "symmetry": "A (∥ c)", "relative_intensity": 0, "raman_active": true, "kinetic_energy": "Se 99%", "motion": "bends P₂Se₆ groups"}, {"frequency_cm-1": 205, "symmetry": "E (⊥ c)", "relative_intensity": 88, "raman_active": true, "kinetic_energy": "Zr 56%, Se 44%", "motion": "stretches Zr–Se"}, {"frequency_cm-1": 223, "symmetry": "A (∥ c)", "relative_intensity": 0, "raman_active": true, "kinetic_energy": "Se 98%"}, {"frequency_cm-1": 241, "symmetry": "A (∥ c)", "relative_intensity": 6, "raman_active": true, "kinetic_energy": "Se 60%, Zr 38%", "motion": "stretches Zr–Se"}, {"frequency_cm-1": 315, "symmetry": "A (∥ c)", "relative_intensity": 6, "raman_active": true, "kinetic_energy": "P 55%, Se 32%", "motion": "stretches P–Se symmetrically"}, {"frequency_cm-1": 435, "symmetry": "E (⊥ c)", "relative_intensity": 100, "raman_active": true, "kinetic_energy": "P 80%, Se 19%", "motion": "stretches P–Se antisymmetrically"}, {"frequency_cm-1": 439, "symmetry": "E (⊥ c)", "relative_intensity": 33, "raman_active": true, "kinetic_energy": "P 84%, Se 15%", "motion": "stretches P–Se antisymmetrically"}, {"frequency_cm-1": 498, "symmetry": "A (∥ c)", "relative_intensity": 0, "raman_active": true, "kinetic_energy": "P 97%", "motion": "stretches P–Se symmetrically"}]}, "structure": {"cell": {"a": 6.484, "c": 20.136}, "sites": [["Zr", "3a", 0, 0, 0], ["P", "3a", 0, 0, 0.2771], ["P", "3a", 0, 0, 0.387], ["Se", "9b", 0.0028, 0.3598, 0.752], ["Se", "9b", 0.0066, 0.6397, 0.5794]], "relaxed_in": "r²SCAN+rVV10", "starting_structure": "a calculated one from the Alexandria database"}, "ground_state": {"method": "r²SCAN+rVV10", "program": "dft", "energy_above_hull_meV_per_atom": 0, "magnetic_order": "none"}, "notes_on_the_results": {"notes": ["The second strongest line, at 205 cm⁻¹, is 88% as strong as the strongest, so a small error could make them change places.", "The Born charges, as means over directions and each element's atoms, are 4.06 for Zr, 2.20 for P and −1.41 for Se. A line's dipole needn't follow from the mean Born charges, since their principal values run from 2.95 to 4.62 for Zr, from 0.28 to 3.15 for P and from −2.89 to −0.39 for Se."]}, "run_times": {"this_property": ["r²SCAN+rVV10 finite-difference Γ-point phonons with their ground state (9 atoms, 81 k-points): 5.0 min on 4 vCPUs (Intel Xeon 6975P-C).", "r²SCAN DFPT permittivity and Born charges with their ground state (9 atoms, 81 k-points, further k-points of its own for the field's response): 52 s on 4 vCPUs (Intel Xeon Platinum 8259CL).", "Together these used 24 vCPU-minutes."]}}